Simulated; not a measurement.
{"formula": "Rb6TeI2Br2", "space_group": "C2/m", "property": "Bader charges", "method": {"name": "r²SCAN+rVV10, with Bader's analysis of the density", "program": "our DFT code", "known_error": "In our tests on over 100 crystals, our DFT code's and VASP's mean charges of an element differed by 0.01 e in the median, and by about 0.3 e at most, in perchlorates, where our DFT code's match a calculation with all the electrons."}, "notes": ["A Bader charge is not an oxidation state: in a salt it's usually smaller, and in an alloy it also counts how the atoms share the space.", "Our own script averages the atoms' charges, and gives any maximum of the density on a bond between two like atoms of a non-metal or metalloid to those atoms.", "The values leave out spin–orbit coupling.", "The remaining notes are on the crystal's structure and ground state.", "The gap in r²SCAN+rVV10 is typically 20 to 30% too narrow, by our tests.", "With spin–orbit coupling a gap in r²SCAN+rVV10 is usually too narrow, so it needn't be nearer the real one than the gap without."], "structure": {"cell": {"a": 8.699, "b": 15.394, "c": 8.87, "beta": 109.82}, "sites": [["Rb", "4i", 0.2466, 0, 0.7676], ["Rb", "8j", 0.2297, 0.1761, 0.2153], ["Te", "2a", 0, 0, 0], ["I", "4h", 0, 0.1721, 0.5], ["Br", "4g", 0, 0.3415, 0]], "relaxed_in": "r²SCAN+rVV10", "starting_structure": "a calculated one from the Alexandria database"}, "values": {"mean_charges_e": {"Rb": 0.81, "Te": -1.49, "I": -0.84, "Br": -0.85}, "mean_basin_volumes_Å3": {"Rb": 31.0, "Te": 70.2, "I": 64.7, "Br": 49.9}}, "ground_state": {"method": "r²SCAN+rVV10", "program": "our DFT code", "energy_above_hull_meV_per_atom": 72, "magnetic_order": "none"}, "notes_on_the_results": {"notes": ["The basins leave out 13% of the cell, where the density is under 0.001 electrons per bohr³."]}, "run_times": {"this_property": ["Our DFT code, r²SCAN+rVV10 single point with Bader charges (11 atoms, 80 k-points): 9 s on 16 vCPUs (AMD EPYC)."]}}